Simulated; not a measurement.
{"formula": "YSn2Se4", "space_group": "Cmcm", "property": "electric field gradients and quadrupole couplings", "method": {"name": "r²SCAN+rVV10", "program": "dft", "known_error": "In our tests on 74 crystals, 83 quadrupole couplings of various elements lay typically 10% from the measured ones, and within 25% four times in five, though small ones can be far off."}, "notes": ["The gradients are for atoms at rest. Vzz is the tensor's principal value of largest size. A site's number counts its element's sites in the structure's order.", "Spin–orbit coupling is left out, which can move the gradients at and beside Sn. In our tests it moved some heavy elements' by next to nothing, and Bi's in Bi₂Se₃ by over half."], "caution": "Some of these results are doubtful; see the notes after them.", "values": {"sites": {"Y": {"Vzz_1e21_V_per_m2": 7.79, "asymmetry": 0.7}, "Sn": {"Vzz_1e21_V_per_m2": -4.48, "asymmetry": 0.12}, "Se1": {"Vzz_1e21_V_per_m2": -24.2, "asymmetry": 0.47, "Vzz_axis": "at 90° to its shortest bond (to Sn)"}, "Se2": {"Vzz_1e21_V_per_m2": 16.1, "asymmetry": 0.7, "Vzz_axis": "along c"}, "Se3": {"Vzz_1e21_V_per_m2": 5.6, "asymmetry": 0.26, "Vzz_axis": "at 69° to its shortest bond (to Sn)"}}}, "structure": {"cell": {"a": 3.952, "b": 13.531, "c": 13.739}, "sites": [["Y", "4c", 0, 0.1124, 0.25], ["Sn", "8f", 0, 0.3672, 0.0665], ["Se", "4a", 0, 0, 0], ["Se", "4c", 0, 0.4627, 0.25], ["Se", "8f", 0, 0.2841, 0.626]], "relaxed_in": "r²SCAN+rVV10", "starting_structure": "a calculated one from the Alexandria database"}, "ground_state": {"method": "r²SCAN+rVV10", "program": "dft", "energy_above_hull_meV_per_atom": 96, "magnetic_order": "none"}, "notes_on_the_results": {"notes": ["By Löwdin's projections, Se1's p orbital along the axis of Vzz holds 1.77 electrons, and the two across it 1.41 each on average; Se2's p orbital along the axis of Vzz holds 1.41 electrons, and the two across it 1.61 each on average; Se3's p orbital along the axis of Vzz holds 1.50 electrons, and the two across it 1.56 each on average. These counts move charge from anions to cations, so they compare only between sites with like neighbours, and to about 0.03 electron. In our tests such counts followed large changes of a gradient, but not always those of about 10%.", "At Y and Sn, a coarser mesh of k-points may change the gradient by up to a quarter, or by 0.04 × 10²¹ V/m² where it is small."]}, "run_times": {"this_property": ["r²SCAN+rVV10 single point with electric field gradients, 2 runs (14 atoms): 26 s (324 k-points) and 45 s (576 k-points) on 16 vCPUs (Intel Xeon).", "r²SCAN+rVV10 single point (14 atoms, 324 k-points): 49 s on 16 vCPUs (Intel Xeon).", "Together these used 32 vCPU-minutes."]}}